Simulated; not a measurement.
{"formula": "BaPdAs", "space_group": "P-6m2", "property": "barrier to an atom's migration", "of": {"atom": "Ba", "mechanism": "vacancy", "path": "the easiest"}, "method": {"name": "r²SCAN+rVV10 in a supercell, on paths from nudged elastic bands in the learned potential PET-MAD", "program": "The DFT code, with UPET 0.3.1 and ASE 3.30 for the paths", "known_error": ""}, "notes": ["The barrier is the least energy, above the lowest form of one isolated vacancy, at which the hops that were found join into an endless path. The energy to make the vacancy, its binding to other defects, and zero-point motion are left out.", "The supercell has 54 atoms and repeats every 12.1 Å, with the crystal's lattice held. The vacancy is neutral, since the crystal is a metal.", "The potential's own figures and the size corrections come from structures that the learned potential PET-MAD relaxed and DFT didn't. The potential was trained on r²SCAN.", "Only hops between Ba's own sites were tried, though in an alloy a path through another element's may be lower.", "Each energy has its own size correction, for the strain between the defect and its periodic copies, which the potential finds in a cell of 324 atoms.", "The search follows a limited number of forms and hops, and can miss a lower path.", "Fixed settings of the search for hops, unless a run says otherwise: BFGS relaxes the defect's forms to 0.015 eV/Å or for 150 steps, whichever comes first. Each hop is first relaxed halfway along, in up to 5 of the roomiest ways past the atoms in between. Only hops that may bear on a barrier, and a few more, get a band, by one of those ways. Another way gets one only if its middle lies below that band's top, so a lower way can be missed. A band starts with 5 to 9 images between its ends, and has springs of 1 eV/Å² and the improved tangent. FIRE moves it to 0.3 eV/Å or for 25 steps, and then, with its top image climbing and looser limits for the others, to 0.04 eV/Å or for 80 steps. A band that passes a resting place is split there. A top image that hasn't settled is then moved on its own, by BFGS. A hop is given up if its ends relax to other places, if over 0.12 eV/Å is left on its top image, or if an atom jumps over 2.2 Å between images. In a larger cell BFGS relaxes each form and saddle to 0.01 eV/Å or for 110 steps, with a saddle kept from moving along its unstable mode, or along its band if none is found. It counts as lost there if its fastest atom's distance to one of its 4 nearest neighbours changes by over 0.3 Å. Any band still running 120 minutes into the search is stopped, and so is any relaxation at 180 minutes.", "Fixed settings of the denser bands in PET-MAD: up to 12 hops that still have no saddle, and may decide the easiest path or the barrier that was asked for, get such bands from two starts, and keep the lower. Those have 7 to 35 images between their ends, whatever number the run has set, and springs of 5 eV/Å². FIRE moves them whole for up to 250 steps, and only then do their top images climb, by BFGS. They are given up 220 minutes into the search, and in this potential the search's other two limits on time are 180 minutes longer than usual.", "Fixed settings of DFT's correction of a hop: it takes up to 10 quasi-Newton steps, which start from the potential's force constants and move no atom over 0.2 Å. They end once the next is predicted to change the energy by under 0.02 eV, or 0.06 after the last that is allowed, and that change is added. A saddle whose first forces reach 0.15 eV/Å (rms) is also tested by a step off it, if any step is left."], "structure": {"cell": {"a": 4.339, "c": 4.744}, "sites": [["Ba", "1a", 0, 0, 0], ["Pd", "1d", "1/3", "2/3", 0.5], ["As", "1f", "2/3", "1/3", 0.5]], "relaxed_in": "r²SCAN+rVV10", "starting_structure": "a calculated one from the Materials Project"}, "values": {"barrier_eV": 1.48, "path_crosses_the_crystal": "in the ab plane", "hops_calculated_in_DFT": [{"between": "two Ba sites", "length_Å": 4.34, "direction": "along a", "saddle_above_the_lowest_form_eV": 1.48}], "neighbours_of_the_moving_atom": {"at_the_limiting_saddle": "2 Pd at 2.90 Å and 2 As at 3.14 Å", "nearest_other_atom_there": "Ba at 3.65 Å", "nearest_Pd_there_had_they_not_moved": "2.57 Å", "nearest_Pd_when_it_is_on_its_lattice_site": "6 at 3.45 Å"}, "size_correction_in_the_barrier_eV": -0.05, "by_the_learned_potential_alone": {"barrier_eV": 1.54, "energies_along_the_limiting_hop_without_size_correction_eV": [0.0, 0.28, 0.86, 1.37, 1.58, 1.37, 0.86, 0.28, 0.0], "limiting_hop_bows_by_Å": 0.3}}, "ground_state": {"method": "r²SCAN+rVV10", "program": "dft", "energy_above_hull_meV_per_atom": 0, "magnetic_order": "none"}, "notes_on_the_results": {"notes": ["On the potential's vacancy and saddle, r²SCAN+rVV10 found forces of 0.06 eV/Å (rms). Relaxing them in r²SCAN+rVV10 moved atoms by up to 0.06 Å. That took 1 step for the vacancy and 1 step for the saddle.", "Of 2 candidate hops, the potential has a finished band for each. With no correction for the cell's size, it has the limiting hop's top at 1.58 eV. The lowest hop that this calculation left to the potential is one of 4.74 Å along c, with its top at 3.25 eV.", "Joining hops into one network in all three directions takes 3.44 eV, by a calculation that rests partly on structures which only the potential relaxed.", "In the supercell the potential has 1.58 eV for the saddle that limits its own easiest path, and on the same structures, with no atom moved, a second potential, PET-OMat, has 1.51 eV."]}, "run_times": {"this_property": ["The learned potential PET-MAD, relaxations and nudged elastic bands for a vacancy's hops, then single points of the smaller cell in PET-OMat (53 atoms, at least 2 paths, minima and saddles relaxed again with 323 atoms): 3.5 min on 16 vCPUs (AMD EPYC).", "The learned potential PET-MAD, finite-difference Hessian to precondition DFT's steps, 2 runs (53 atoms): 35 s each on 4 vCPUs (AMD EPYC).", "r²SCAN+rVV10 single point, 4 runs (53 atoms, 50 k-points): 37 s to 3.3 min each on 16 vCPUs, summing to 5.9 min.", "Together these used 2.6 vCPU-hours."]}}